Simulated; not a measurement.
{"reaction": "[Co(H₂O)₆]³⁺ + C₂H₃N₃ ⇌ [Co(C₂H₃N₃)(H₂O)₅]³⁺ + H₂O", "what": "Binding of C₂H₃N₃, to give Co(III) with 1 × 1,2,4-triazole, at a net charge of +3", "ligand": {"name": "1,2,4-triazole", "as_a_neutral_molecule": "C₂H₃N₃", "SMILES_without_its_movable_protons,_and_with_its_donors_numbered": "c1[n:3]c[n-:1][n:2]1"}, "about": "An equilibrium in water at 25 °C and infinite dilution, of the sort that decides what wet etches, cleans and polishes dissolve and keep in solution. A complex here has one central atom, and is given in its lowest form found, with whatever number of bound waters that has. Ions and ligands are crossed to fill series, so many of these species would really precipitate, polymerise or react further, or form too slowly to be seen, and none of that is considered.", "series": ["Binding of C₂H₃N₃, to give M(III) with 1 × 1,2,4-triazole, at a net charge of +3", "Binding of L, with a charge of 0, to give Co(III) with 1 × L, at a net charge of +3", "Binding of C₂H₃N₃, to give Co(III) with n × 1,2,4-triazole, at a net charge of +3"], "method": {"solvent": "There are two models of the water, both inside a continuum. The fuller one gives each solute 12 explicit outer waters, beyond any that are bound to its centre. The other has no outer waters. The continuum has no hydrogen bonds, and hydrates small or highly charged ions too weakly, so without outer waters a reaction that neutralises charge is often too favourable by many powers of ten.", "structures": "The learned potential OrbMol-v2, with a cheap continuum and corrections from DFT, searched the number of bound waters, the donors, the protons' places, the shape and the conformation. The lowest forms were then relaxed in B3LYP-D4 by PySCF, in C-PCM water with SMD's radii, with def2-SVP on H to F, def2-TZVP on heavier atoms (less the main groups' f functions), and diffuse functions on N, chalcogens and halogens. They were ranked by their free energy in ωB97M-V, the main method, less 8 kJ/mol for each bound water, which is our estimate of its gain from outer waters. The lowest was given outer waters, as were any close second and any likely form with one or two more bound waters, which may last only among outer ones. The lowest of those was then taken, by that method and the potential's vibrations, or by DFT's own where those were in doubt. It's used in every method. The model with no outer waters uses the form from which that cluster was begun, which needn't be its own lowest. Except under its clusters, a species is described below as it is with no outer waters.", "outer_waters": "The learned potential searched about 250 arrangements of the outer waters on that form, and B3LYP-D4 relaxed the whole of the likeliest cluster in which the solute keeps its protons and ligands. Its vibrations are from one-sided differences of DFT's forces, less the potential's estimate of their anharmonic error. A solute X has the chemical potential of X(H₂O)₁₂, less that of (H₂O)₁₂ at a twelfth of the liquid's concentration. One minimum so stands for the liquid's many arrangements. Bound waters may come off as it relaxes, which leaves more than 12 outer ones, and those further ones are subtracted at water's own chemical potential. The solute's conformation isn't searched again among the waters, so it may keep an inner hydrogen bond that they would really open. A free ligand, or an ion with only water's ligands, usually has the mean of two or three independent searches. Any CCSD(T) value with outer waters is ωB97M-V's, plus what CCSD(T) changes in the reaction without them, in which each proton is for this counted as H₃O⁺ less H₂O. There is none if a species has another form among the waters.", "free_energies": "All methods share the terms for nuclear motion: a rigid rotor with B3LYP-D4's unscaled harmonic vibrations, from differences of its forces, with Grimme's free-rotor entropy for modes under about 100 cm⁻¹. Small imaginary wavenumbers, which waters' nearly free turns often give, count as real. The terms include the spin's multiplicity and the symmetry number, which for a complex and its clusters is that of its donors on the nearest ideal polyhedron, halved if it's chiral and its ligand isn't. A linear complex has the whole molecule's, if that is larger. Other forms, conformers and orbital degeneracy aren't counted. Solutes are at 1 mol/L, and water is the pure liquid.", "stand_ins": "So it searched again, with a closed-shell element standing in for the centre, for the forms of [Co(C₂H₃N₃)(H₂O)₅]³⁺. DFT relaxed both results with the real element, and the second was taken if it was clearly lower or a new form.", "energies": "Final energies are single points by PySCF, in the def2-TZVPD basis with density fitting, in SMD's continuum of water at 25 °C, with SMD18's radii for Br and I and at least 2 Å for each metal. Elements past Kr have def2's scalar-relativistic core potentials, and there is no other relativity, no spin–orbit coupling and no counterpoise correction. The second continuum is C-PCM, with 1.2 times the van der Waals radii (1.32 Å for H, and at least 2.4 Å for metals) and no surface tensions. The values in a vacuum are on the same structures. There most ions with two or more negative charges don't bind their last electrons, which only the basis holds in. CCSD(T) is a composite estimate of its basis limit in a vacuum, with ωB97M-V's solvation energy added: Hartree–Fock in quadruple zeta, MP2's correlation extrapolated from triple and quadruple zeta (both by PySCF), and Psi4's DLPNO-CCSD(T) less its local MP2 in triple zeta, with its normal cut-offs, but for a tight one on pairs and looser ones on triples. The bases are jun-cc-pV(n+d)Z for H, B to F and Al to Cl, cc-pwCVnZ for the d block, and aug-cc-pwCVnZ less its highest diffuse shell for the heavier p block, with core potentials from Cu on. The d block's outer cores and the heavier p block's d shells are correlated, and other cores are frozen. On 14 small reactions of ours, the local approximation was 0.014 eV (0.6% of their mean size) from canonical CCSD(T) on average, and at most 0.04 eV (3%), and bound every complex a little too weakly.", "water": "With outer waters, a water molecule's chemical potential is the step from (H₂O)₁₂ to (H₂O)₁₃, by the means of about 16 searches of each. Without them, it's that of one molecule in the continuum, at 55.34 mol/L.", "properties": "Charges, spins and Wiberg's bond orders are of ωB97M-V's orbitals in SMD, in intrinsic atomic orbitals that are built on the free atoms' Hartree–Fock orbitals. The frontier levels are that calculation's too, where the lowest empty one is often a diffuse state, and the dipole is about the centre of mass.", "tests": "Of 464 species that were searched again with twice the starts, 13 came out over 14 kJ/mol lower with outer waters, which is 2.5 powers of ten in a constant, and 13 as much higher. The largest fall was 25 kJ/mol. Of 925 searches of outer waters on ions that had several, 1 ended over 25 kJ/mol above their middle one, or the lower of two. Such a stray is left out, but wouldn't be noticed in a complex with a ligand, which nearly always has only one. In 189 reactions with no outer waters, ωB97M-V/def2-QZVPPD was 2.9 kJ/mol from the main method on average (4.2% of their free energies' mean size). In 189 reactions with no outer waters, ωB97M-V by Psi4 was 0.9 kJ/mol from the main method on average (1.3% of their free energies' mean size).", "runs": "The runs below include those on rival forms, whose warnings needn't apply to the forms that are used."}, "results": [{"model": "with 12 outer waters", "equation": "[Co(H₂O)₆]³⁺ + C₂H₃N₃ ⇌ [Co(C₂H₃N₃)(H₂O)₅]³⁺ + H₂O", "known_error": "Against 553 binding constants that were measured, or follow from measured constants, ωB97M-V's values with 12 outer waters were 2.5 powers of ten off on average (50% of their mean size), with a mean error of +1.8. The other methods' average misses were: PBE0-D3(BJ) 3.3, r²SCAN-D4 2.9, CCSD(T) 2.5 (on 131). Between like-charged cases that differ only in the ion or the ligand, the 2741 changes were off by 67% of their measured mean size, and 92% of the 1754 of a power of ten or more had the right sign. Within one oxidation state, the 2708 changes were off by 67% of their measured mean size, and 92% of the 1736 of a power of ten or more had the right sign. The check of ωB97M-V, whose marks were 2 powers of ten, 50% and 85%, was missed. For the 270 with a ligand that we class, like this one, as binding by one donor, the mean error was +0.3, with a standard deviation of 1.9. For the 2 with this ion, the mean error was +4.0. Too few have this case's charges or this ligand to give an error for those.", "scatter": "Independent searches of one solute's outer waters scatter by about 6 kJ/mol, which here is a standard deviation of about 1.3 in the value.", "log₁₀ K of binding": {"ωB97M-V": 6.4, "PBE0-D3(BJ)": 6.4, "r²SCAN-D4": 6.7, "CCSD(T)": 7.3}, "agreement": "The 4 methods agree in sign, and span 0.9, or 14% of ωB97M-V's value. They share the structures and the model of the water, whose errors aren't in that spread."}, {"model": "with no outer waters", "equation": "[Co(H₂O)₆]³⁺ + C₂H₃N₃ ⇌ [Co(C₂H₃N₃)(H₂O)₅]³⁺ + H₂O", "known_error": "Against 553 binding constants that were measured, or follow from measured constants, ωB97M-V's values with no outer waters were 9.3 powers of ten off on average (185% of their mean size), with a mean error of +9.3. The other methods' average misses were: PBE0-D3(BJ) 10.0, r²SCAN-D4 10.1, LC-ωPBE-D3(BJ) 10.4, CCSD(T) 9.1 (on 188). Between like-charged cases that differ only in the ion or the ligand, the 2741 changes were off by 121% of their measured mean size, and 93% of the 1754 of a power of ten or more had the right sign. Within one oxidation state, the 2708 changes were off by 120% of their measured mean size, and 93% of the 1736 of a power of ten or more had the right sign. The check of ωB97M-V, whose marks were 2 powers of ten, 50% and 85%, was missed. For the 270 with a ligand that we class, like this one, as binding by one donor, the mean error was +6.9, with a standard deviation of 5.1. For the 2 with this ion, the mean error was +27.5. Too few have this case's charges or this ligand to give an error for those.", "log₁₀ K of binding": {"ωB97M-V": 7.4, "PBE0-D3(BJ)": 8.4, "r²SCAN-D4": 7.9, "LC-ωPBE-D3(BJ)": 9.6, "CCSD(T)": 8.3}, "agreement": "The 5 methods agree in sign, and span 2.2, or 30% of ωB97M-V's value. They share the structures and the model of the water, whose errors aren't in that spread.", "in_another_continuum": {"ωB97M-V in C-PCM": 13.4}}], "free_energy's_parts_kJ_per_mol": {"ωB97M-V energy in a vacuum": -315.0, "ωB97M-V SMD solvation": 259.3, "B3LYP-D4 nuclear motion, with spin and symmetry": 13.2, "total with no outer waters": -42.5, "ωB97M-V change to the model with outer waters": 5.7, "total with 12 outer waters": -36.8}, "species": [{"species": "[Co(H₂O)₆]³⁺", "spin": "singlet", "spins_tried": ["singlet", "quintet"], "coordination_number": 6, "shape": "octahedral", "bonds_to_the_centre": [{"donor": "H₂O", "B3LYP-D4_lengths_Å": [1.91, 1.91, 1.911, 1.911, 1.911, 1.911], "ωB97M-V_bond_orders": [0.37, 0.37, 0.37, 0.37, 0.37, 0.36]}], "ωB97M-V_charges_e": {"Co": 1.54, "H₂O, on average": 0.24}, "most_positive_proton": {"on": "O", "ωB97M-V_charge_e": 0.46, "B3LYP-D4_bond_length_Å": 0.976}, "ωB97M-V_levels_eV": {"highest filled": -13.419, "lowest empty": -1.628}, "ωB97M-V_dipole_D": 0.04, "ωB97M-V_SMD_solvation_energy_kJ_per_mol": -2060.3, "CCSD_T1_diagnostic": 0.0243, "B3LYP-D4_zero_point_energy_kJ_per_mol": 414.8, "B3LYP-D4_symmetric_stretch_of_the_bonds_to_the_centre_cm⁻¹": 479, "symmetry_number": 24, "searched": {"relaxations by the learned potential": 660, "constitutions ranked by DFT": 13, "forms that DFT began to relax": 17}, "other_forms": [{"form": "[Co(H₂O)₆]³⁺", "spin": "quintet", "shape": "octahedral", "donors": {"H₂O": 6}, "free_energy_above_it_with_no_outer_waters_kJ_per_mol": {"ωB97M-V": 48.0, "PBE0-D3(BJ)": 7.3, "r²SCAN-D4": 40.2, "LC-ωPBE-D3(BJ)": 44.9}}], "its_clusters_with_outer_waters": [{"hydrogen_bonds_given_to_the_outer_waters": 12, "hydrogen_bonds_taken_from_them": 1, "ωB97M-V_charge_on_them_e": 1.0, "B3LYP-D4_bonds_to_the_centre_Å": {"H₂O": [1.903, 1.908, 1.917, 1.922, 1.932, 1.935]}, "ωB97M-V_chemical_potential_less_that_with_no_outer_waters_kJ_per_mol": -106.9}, {"hydrogen_bonds_given_to_the_outer_waters": 12, "hydrogen_bonds_taken_from_them": 2, "ωB97M-V_charge_on_them_e": 1.0, "B3LYP-D4_bonds_to_the_centre_Å": {"H₂O": [1.906, 1.911, 1.916, 1.928, 1.935, 1.939]}, "ωB97M-V_chemical_potential_less_that_with_no_outer_waters_kJ_per_mol": -105.2}, {"hydrogen_bonds_given_to_the_outer_waters": 12, "hydrogen_bonds_taken_from_them": 0, "ωB97M-V_charge_on_them_e": 1.06, "B3LYP-D4_bonds_to_the_centre_Å": {"H₂O": [1.906, 1.91, 1.916, 1.918, 1.925, 1.927]}, "ωB97M-V_chemical_potential_less_that_with_no_outer_waters_kJ_per_mol": -120.7}]}, {"species": "C₂H₃N₃", "spin": "singlet", "the_ligands'_movable_protons_are_on": {"ring N (like atom 1)": 1}, "most_positive_proton": {"on": "N", "ωB97M-V_charge_e": 0.378, "B3LYP-D4_bond_length_Å": 1.02}, "ωB97M-V_most_negative_donor's_charge_e": -0.51, "ωB97M-V_levels_eV": {"highest filled": -10.079, "lowest empty": 1.347}, "ωB97M-V_dipole_D": 4.02, "ωB97M-V_SMD_solvation_energy_kJ_per_mol": -46.5, "CCSD_T1_diagnostic": 0.0138, "B3LYP-D4_zero_point_energy_kJ_per_mol": 157.5, "symmetry_number": 1, "searched": {"relaxations by the learned potential": 132, "constitutions ranked by DFT": 2, "forms that DFT began to relax": 2}, "its_clusters_with_outer_waters": [{"hydrogen_bonds_given_to_the_outer_waters": 1, "hydrogen_bonds_taken_from_them": 3, "ωB97M-V_charge_on_them_e": -0.1, "ωB97M-V_chemical_potential_less_that_with_no_outer_waters_kJ_per_mol": 20.5}, {"hydrogen_bonds_given_to_the_outer_waters": 1, "hydrogen_bonds_taken_from_them": 3, "ωB97M-V_charge_on_them_e": -0.1, "ωB97M-V_chemical_potential_less_that_with_no_outer_waters_kJ_per_mol": 21.4}, {"hydrogen_bonds_given_to_the_outer_waters": 1, "hydrogen_bonds_taken_from_them": 2, "ωB97M-V_charge_on_them_e": -0.1, "ωB97M-V_chemical_potential_less_that_with_no_outer_waters_kJ_per_mol": 20.8}]}, {"species": "[Co(C₂H₃N₃)(H₂O)₅]³⁺", "spin": "singlet", "spins_tried": ["singlet", "quintet"], "coordination_number": 6, "shape": "octahedral", "opposite_each_other": ["H₂O and H₂O", "H₂O and H₂O", "H₂O and ring N (like atom 1) of C₂H₃N₃"], "bonds_to_the_centre": [{"donor": "ring N (like atom 1) of C₂H₃N₃", "B3LYP-D4_lengths_Å": [1.899], "ωB97M-V_bond_orders": [0.47]}, {"donor": "H₂O", "B3LYP-D4_lengths_Å": [1.91, 1.916, 1.92, 1.923, 1.939], "ωB97M-V_bond_orders": [0.38, 0.36, 0.36, 0.34, 0.3]}], "ωB97M-V_charges_e": {"Co": 1.49, "C₂H₃N₃": 0.4, "H₂O, on average": 0.22}, "the_ligands'_movable_protons_are_on": {"ring N (like atom 3)": 1}, "most_positive_proton": {"on": "O", "ωB97M-V_charge_e": 0.458, "B3LYP-D4_bond_length_Å": 0.975}, "ωB97M-V_levels_eV": {"highest filled": -11.183, "lowest empty": -1.415}, "ωB97M-V_dipole_D": 5.0, "ωB97M-V_SMD_solvation_energy_kJ_per_mol": -1816.7, "CCSD_T1_diagnostic": 0.0239, "B3LYP-D4_zero_point_energy_kJ_per_mol": 510.4, "symmetry_number": 4, "searched": {"relaxations by the learned potential": 528, "constitutions ranked by DFT": 39, "forms that DFT began to relax": 25}, "other_forms": [{"form": "[Co(C₂H₄N₃)(OH)(H₂O)₄]³⁺", "spin": "quintet", "shape": "octahedral", "donors": {"ring N (like atom 1) of C₂H₄N₃": 1, "OH": 1, "H₂O": 4}, "the_ligands'_movable_protons_are_on": {"ring N (like atom 3)": 1, "ring N (like atom 1)": 1}, "free_energy_above_it_with_no_outer_waters_kJ_per_mol": {"ωB97M-V": 53.0, "PBE0-D3(BJ)": 16.3, "r²SCAN-D4": 44.6, "LC-ωPBE-D3(BJ)": 46.3}}], "B3LYP-D4_harmonic_wavenumbers_cm⁻¹": "38 60 80 94 142 148 198 213 227 234 236 249 256 272 297 318 339 374 435 456 475 508 523 620 632 644 668 684 697 712 805 822 842 860 869 891 918 960 987 999 1089 1125 1182 1235 1360 1451 1550 1575 1584 1588 1596 1608 1613 3291 3308 3334 3560 3680 3688 3690 3694 3716 3750 3753 3762 3764", "B3LYP-D4_atoms_Å": "Co 0.000 0.000 0.000; C 0.810 -2.195 -3.168; N 1.101 -0.994 -3.738; C 0.893 -0.050 -2.802; N 0.491 -0.671 -1.708; N 0.435 -2.011 -1.926; H 0.883 -3.153 -3.679; H 1.032 1.020 -2.931; O 0.418 1.788 -0.571; O -0.584 0.634 1.737; O -1.791 0.281 -0.623; O -0.361 -1.788 0.567; O 1.816 -0.150 0.606; H 1.417 -0.832 -4.697; H -0.353 2.385 -0.585; H 1.100 2.222 -0.026; H -0.216 1.498 1.998; H -0.395 0.025 2.475; H -2.412 0.394 0.123; H -2.153 -0.440 -1.171; H -0.188 -2.373 -0.217; H -1.290 -1.930 0.828; H 1.882 -0.316 1.566; H 2.329 -0.861 0.178", "its_clusters_with_outer_waters": [{"hydrogen_bonds_given_to_the_outer_waters": 10, "hydrogen_bonds_taken_from_them": 1, "ωB97M-V_charge_on_them_e": 0.89, "B3LYP-D4_bonds_to_the_centre_Å": {"ring N (like atom 1) of C₂H₃N₃": [1.91], "H₂O": [1.913, 1.916, 1.926, 1.927, 1.939]}, "ωB97M-V_chemical_potential_less_that_with_no_outer_waters_kJ_per_mol": -93.3}], "the_first_cluster's_B3LYP-D4_atoms_Å": "Co 0.000 0.000 0.000; C -0.267 -1.778 -3.522; N 0.314 -0.636 -3.978; C 0.500 0.149 -2.900; N 0.047 -0.498 -1.844; N -0.438 -1.710 -2.223; H -0.547 -2.617 -4.156; H 0.944 1.141 -2.906; O 0.319 1.826 -0.473; O -0.108 0.368 1.901; O -1.877 0.333 -0.187; O -0.258 -1.860 0.433; O 1.907 -0.256 0.089; H 0.566 -0.409 -4.971; H -0.317 2.502 -0.092; H 1.238 2.125 -0.236; H -0.144 1.337 2.165; H 0.721 0.041 2.349; H -2.278 0.911 0.526; H -2.445 -0.494 -0.188; H -0.575 -2.309 -0.382; H -0.939 -1.984 1.153; H 2.217 -0.339 1.034; H 2.205 -1.078 -0.404; O -3.523 -1.725 0.063; H -3.206 -1.932 0.966; H -3.319 -2.513 -0.464; O -1.276 3.663 0.561; H -1.562 4.406 0.008; H -2.092 3.190 0.856; O -0.002 2.823 2.868; H -0.277 3.407 2.132; H 0.980 2.882 2.942; O -3.102 1.920 1.548; H -2.901 1.847 2.519; H -4.067 1.922 1.461; O -2.286 1.891 4.126; H -1.393 2.216 3.873; H -2.139 1.009 4.499; O 2.675 -2.340 -1.339; H 3.523 -2.724 -1.067; H 2.039 -3.071 -1.274; O 2.727 2.539 2.872; H 2.905 2.655 1.909; H 3.386 3.076 3.338; O 0.932 -0.121 -6.606; H 0.501 0.669 -6.972; H 1.878 0.012 -6.780; O -2.010 -1.761 2.434; H -1.904 -2.317 3.221; H -1.621 -0.894 2.660; O 2.345 -0.189 2.697; H 2.645 0.718 2.935; H 2.753 -0.833 3.327; O 2.845 2.533 0.125; H 3.270 3.228 -0.402; H 3.284 1.703 -0.130; O 3.470 -1.954 4.438; H 2.817 -2.473 4.935; H 4.035 -2.619 4.012"}], "run_times": ["a search by a learned potential (OrbMol-v2, with a cheap continuum), with single points by B3LYP-D4 in C-PCM water in PySCF, 5 runs (3 to 22 atoms): 18 to 264 s each on 8 vCPUs (AMD EPYC, Intel Xeon).", "relaxation of the likeliest forms by B3LYP-D4 in C-PCM water, in PySCF, 5 runs (19 to 27 atoms): 275 to 1,758 s each on 8 vCPUs (AMD EPYC, Intel Xeon).", "a search by a learned potential (OrbMol-v2, with a cheap continuum), with single points and forces by B3LYP-D4 in C-PCM water in PySCF, 4 runs (19 to 27 atoms): 164 to 3,381 s each on 8 vCPUs (AMD EPYC, Intel Xeon).", "relaxation of the likeliest forms by B3LYP-D4 in C-PCM water, in PySCF, 2 runs (3 to 8 atoms): 17 to 44 s each on 4 vCPUs (AMD EPYC).", "vibrations by B3LYP-D4 in C-PCM water, in PySCF, 2 runs (3 to 8 atoms): 5 to 62 s each on 4 vCPUs (AMD EPYC).", "def2-TZVPD single points in PySCF, in four functionals in SMD water, and in ωB97M-V also in C-PCM and a vacuum, 18 runs (3 to 24 atoms): 11 to 1,959 s each on 4 vCPUs (AMD EPYC, Intel Xeon).", "vibrations by B3LYP-D4 in C-PCM water, in PySCF, 4 runs (19 to 24 atoms): 277 to 830 s each on 16 vCPUs (AMD EPYC).", "a search of outer waters by a learned potential (OrbMol-v2, with a cheap continuum), 7 runs (44 to 60 atoms): 694 to 1,570 s each on 32 vCPUs (AMD EPYC, Intel Xeon).", "relaxation with outer waters by B3LYP-D4 in C-PCM water, in PySCF, 7 runs (44 to 60 atoms): 395 to 1,657 s each on 16 vCPUs (AMD EPYC, Intel Xeon).", "vibrations with outer waters by B3LYP-D4 in C-PCM water, in PySCF, 12 runs (44 to 60 atoms): 1,163 to 2,687 s each on 32 vCPUs (AMD EPYC, Intel Xeon).", "def2-TZVPD single points in PySCF, in three functionals in SMD water, 6 runs (44 to 55 atoms): 509 to 1,646 s each on 16 vCPUs (AMD EPYC).", "a search by a learned potential (OrbMol-v2, with a cheap continuum and a closed-shell stand-in for the centre), with single points and forces by B3LYP-D4 in C-PCM water in PySCF (27 atoms): 1,144 s on 8 vCPUs (Intel Xeon).", "relaxation of the likeliest forms by B3LYP-D4 in C-PCM water, in PySCF (24 atoms): 2,441 s on 16 vCPUs (AMD EPYC).", "def2-TZVPD single points in PySCF, in three functionals in SMD water (60 atoms): 1,223 s on 32 vCPUs (AMD EPYC)."]}